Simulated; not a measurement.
{"formula": "Rb2IrF6", "space_group": "P-3m1", "property": "relaxed structure and formation energy", "method": {"name": "r²SCAN", "program": "Our DFT code, and our DFT code for spin–orbit coupling, in r²SCAN's locally collinear form", "known_error": "On oxides and halides in our tests, it missed measured formation enthalpies by 0.07 eV per atom and volumes by 1% on average. Its competing phases and elements may have used one too. Put on one zero, their energies agreed within 0.13 meV per atom in nine of ten, but about one magnetic run in fifty ended in another state."}, "notes": ["A learned potential took the relaxation's first steps, and DFT finished it. No distortion of lower symmetry was looked for, except any that an order of spins or orbitals brings, so the crystal may be unstable against one.", "The values with spin–orbit coupling rest on a further run, with no atom moved and the spins started along c. All the others leave it out. In our tests on six compounds, our DFT code and VASP differed by 0.01 eV per atom on average in the coupling's effect on the formation energy.", "The hull is built from a list of measured and predicted phases of these elements, in the same method. Most of those were relaxed by a learned potential and then loosely by DFT, which in a few left the potential's cell as it was.", "In our tests the cohesive energies of 22 transition metals missed by 0.4 eV per atom on average, and a compound carries its elements' errors in proportion.", "The formation energy is relative to bcc Rb, fcc Ir and F₂ molecules.", "Its gap is called direct or indirect in the zone of the magnetic cell, which is twice as large as the crystal's primitive cell and folds its bands.", "The magnetic orders were compared without spin–orbit coupling, which is strong on Ir, and can change which is lowest.", "r²SCAN can choose the wrong magnetic order, or give one to a crystal that really has none."], "caution": "Some of these results are doubtful; see the notes after them.", "values": {"formation_energy_eV_per_atom": -2.435, "energy_above_hull_meV_per_atom": 0, "cohesive_energy_eV_per_atom": 3.98, "band_gap_eV": 0.55, "gap_is_direct": false, "least_direct_gap_eV": 0.62, "density_g_per_cm3": 5.42, "volume_Å3_per_atom": 16.25, "magnetic_order": "antiferromagnetic", "kind_of_order_is_decided_in_this_method": true, "net_moment_μB_per_formula_unit": 0.0, "formation_energy_with_spin_orbit_eV_per_atom": -2.473, "band_gap_with_spin_orbit_eV": 0.79, "dimensions_of_bonding": 3, "is_polar": false, "nearest_neighbours_Å": {"Ir–F": 1.95, "Rb–F": 2.94}, "neighbours": {"Rb": "12 F (3 at 2.94, 6 at 2.99 and 3 at 3.04 Å) [RbF₁₂ anticuboctahedron]", "Ir": "6 F at 1.95 Å [IrF₆ octahedron]", "F": "1 Ir at 1.95 Å and 4 Rb (1 at 2.94, 2 at 2.99 and 1 at 3.04 Å)"}, "shortest_distances_of_other_pairs_Å": {"Rb–Ir": 3.7, "Rb–Rb": 3.98}, "lowest_mixture_of_other_formulas": [{"formula": "Rb3IrF6", "space_group": "P-1", "share_of_atoms": 0.556, "formation_energy_eV_per_atom": -2.494, "structure_is_from": "OQMD"}, {"formula": "RbIrF6", "space_group": "R-3m", "share_of_atoms": 0.444, "formation_energy_eV_per_atom": -2.144, "structure_is_from": "Alexandria"}], "energy_above_that_mixture_meV_per_atom": -96}, "measured": ["Measured at an unlisted temperature: a = 5.972 Å and c = 4.794 Å (Smolentsev et al., Acta Crystallographica E, 2007; COD 2216659). The relaxed volume is 1.2% smaller. In the measured cell, the relaxed fractional coordinates put every atom within 0.04 Å of its measured place.", "Measured: volume 16.45 Å³/atom (296 K, diffraction)."], "structure": {"cell": {"a": 5.952, "c": 4.767}, "sites": [["Rb", "2d", "1/3", "2/3", 0.2887], ["Ir", "1a", 0, 0, 0], ["F", "6i", 0.1581, 0.8419, 0.7756]], "relaxed_in": "r²SCAN", "before_relaxation": {"source": "a measured one from the Crystallography Open Database", "space_group": "P-3m1", "cell": {"a": 5.972, "c": 4.794}, "sites": [["Rb", "2d", "1/3", "2/3", 0.2966], ["Ir", "1a", 0, 0, 0], ["F", "6i", 0.1565, 0.8435, 0.7798]]}}, "notes_on_the_results": {"notes": ["Learned potentials relaxed some other structures of this formula and put them higher, and DFT didn't calculate them, so one may still be lower. The nearest is in space group Fm-3m, and is estimated to lie about 15 meV per atom higher.", "The relaxed crystal is itself among the listed phases, one from the Materials Project, and the Materials Project or the COD lists a sample in its space group.", "Without a U, the gap in r²SCAN of a compound with moments on an open d shell can be several times too narrow.", "Spin–orbit coupling takes its largest spin moment from 0.53 to 0.05 μB.", "The two runs' gaps are 0.81 eV with the coupling and 0.57 eV without it, and the gap that is given adds that change to the ground state's own.", "With spin–orbit coupling, Ir's spin density can point many ways within each atom, and r²SCAN has no unique form for that. The run with it takes the locally collinear form, which follows the spin's direction at each point. The gap and Ir's spin can depend strongly on that choice, and on the code. The projected form, which is our DFT code's default and takes only the spin along one axis, tends to give narrower gaps, and the multicollinear form wider ones. None is known to be the most accurate. We haven't tested this form's energies or densities of states against another code."]}, "run_times": {"relaxation_and_ground_state": ["Our DFT code, r²SCAN single point, 6 runs: from 7 s (9 atoms, 80 k-points, spin-polarised) to 17 s (9 atoms, 384 k-points, spin-polarised) on 4 vCPUs (AMD EPYC), summing to 56 s.", "Our DFT code, r²SCAN single point, 3 runs (18 atoms, spin-polarised): from 5 s (72 k-points, light settings) to 11 s (192 k-points) on 16 vCPUs (AMD EPYC), summing to 24 s.", "Our DFT code, r²SCAN relaxation (9 atoms, 150 k-points, spin-polarised, 6 steps): 8 s on 16 vCPUs (AMD EPYC).", "Our DFT code, r²SCAN single point with band energies, 2 runs (18 atoms, 192 k-points, spin-polarised): 15 s (bands at 34 k-points) and 19 s (bands at 68 k-points) on 16 vCPUs (AMD EPYC).", "Our DFT code, r²SCAN single point with band energies (18 atoms, 75 k-points, bands at 8 k-points, spin-polarised): 17 s on 16 vCPUs (Intel Xeon).", "Our DFT code, r²SCAN+SOC single point with band energies (18 atoms, 75 k-points, bands at 8 k-points, with a search for the band edges over many further k-points): 44 s on 16 vCPUs (Intel Xeon).", "Together these used 38 vCPU-minutes."]}}